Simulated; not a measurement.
{"formula": "RbNa6BiO6", "space_group": "R-3m", "property": "band gap", "method": {"name": "HSE06, without phonons or spin–orbit coupling, but for the values that name the coupling", "program": "dft", "known_error": "In our tests on 150 semiconductors to which it gave 1 to 4 eV, HSE06 missed the measured gap by 0.3 eV on average, and was up to about 1 eV too narrow in ionic ones."}, "notes": ["The change that spin–orbit coupling makes to the gap is from HSE06 made self-consistent with it.", "Coordinates of k are in the reciprocal axes of the conventional cell."], "values": {"band_gap_eV": 2.67, "gap_type": "indirect, but nearly direct", "valence_top_at": "zone-boundary point k = (0.5, 0, 0.5)", "conduction_bottom_at": "Γ", "least_direct_gap_eV": 2.68, "least_direct_gap_at": "Γ", "band_gap_with_spin_orbit_eV": 2.68, "least_direct_gap_with_spin_orbit_eV": 2.71}, "structure": {"cell": {"a": 9.463, "c": 7.956}, "sites": [["Rb", "3a", 0, 0, 0], ["Na", "18g", 0.3387, 0, 0.5], ["Bi", "3b", 0, 0, 0.5], ["O", "18h", 0.1081, 0.8919, 0.6572]], "relaxed_in": "r²SCAN", "starting_structure": "a calculated one, made by putting other elements into a structure from the Materials Project or the Crystallography Open Database and relaxing it with the learned potential PET-OMat"}, "ground_state": {"method": "r²SCAN", "program": "dft", "energy_above_hull_meV_per_atom": 36, "band_gap_eV": 1.69, "band_gap_with_spin_orbit_eV": 1.72, "magnetic_order": "none"}, "run_times": {"this_property": ["HSE06 single point with band energies, 2 runs (14 atoms): 20 s (54 k-points, bands at 3 k-points) and 20 s (3×3×3 k-mesh, bands at 1 k-point) on 16 vCPUs (Intel Xeon).", "HSE06+SOC single point with band energies (14 atoms, 3×3×3 k-mesh, bands at 1 k-point): 1.7 min on 16 vCPUs (Intel Xeon).", "Together these used 38 vCPU-minutes."]}}